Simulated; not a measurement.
{"formula": "TiSn(BO3)2", "space_group": "R-3", "property": "lattice thermal conductivity", "of": {"temperature_K": 300}, "method": {"name": "harmonic phonons by finite displacements in r²SCAN", "program": "Our DFT code for the forces and phonopy 4.13 for the interpolation, with our own scripts for the force constants and sums", "known_error": "In our tests of r²SCAN, 11 of 136 crystals with a measured structure had an imaginary mode, and in 7 crystals whose lowest mode was at 20i to 73i cm⁻¹, VASP's lay within 9 cm⁻¹ of it."}, "notes": ["Wavevectors q are in the reciprocal axes of the conventional cell.", "The values leave out spin–orbit coupling.", "The remaining notes are on the crystal's structure and ground state.", "The gap in r²SCAN is typically 20 to 30% too narrow, by our tests."], "caution": "Some of these results are doubtful; see the notes after them.", "values": {"conductivity_W_per_m_K": null}, "structure": {"cell": {"a": 4.898, "c": 16.073}, "sites": [["Ti", "3a", 0, 0, 0], ["Sn", "3b", 0, 0, 0.5], ["B", "6c", 0, 0, 0.264], ["O", "18f", 0.0266, 0.4233, 0.4048]], "relaxed_in": "r²SCAN", "starting_structure": "a calculated one, made by putting other elements into a structure from the Materials Project or the Crystallography Open Database and relaxing it with the learned potential PET-OMat"}, "ground_state": {"method": "r²SCAN", "program": "our DFT code", "energy_above_hull_meV_per_atom": 66, "magnetic_order": "none"}, "notes_on_the_results": {"notes": ["No conductivity was calculated, since the Boltzmann equation needs every phonon to be real.", "There are imaginary modes at 2 of the 4 wavevectors that were calculated. The lowest calculated mode is 88i cm⁻¹ at q = (0, 1/2, 1). It has 66% of its kinetic energy on O and 26% on Sn. O moves furthest. So the crystal would distort at 0 K, unless zero-point motion prevents it. Heat can make such a structure stable, which harmonic phonons can't show."]}, "run_times": {"this_property": ["Our DFT code, r²SCAN single point, 13 runs (10 atoms, 200 k-points): 11 to 26 s each on 4 vCPUs (Intel Xeon), summing to 4.7 min.", "Our DFT code, r²SCAN single point, 38 runs (20 atoms, 100 k-points): 6 to 16 s each on 16 vCPUs, summing to 5.5 min.", "Our DFT code, r²SCAN DFPT permittivity and Born charges with their ground state (10 atoms, 196 k-points, further k-points of its own for the field's response): 9 s on 16 vCPUs (AMD EPYC).", "phonopy, phonon spectrum and thermal properties from given force constants (10 atoms): 6 s on 4 vCPUs (AMD EPYC).", "phonopy, phonon density of states from given force constants (10 atoms): 4 s on 4 vCPUs (AMD EPYC).", "Together these used 1.8 vCPU-hours."]}}